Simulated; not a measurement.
{"formula": "TlBiTe2", "space_group": "R-3m", "property": "the gap and the moments in a hybrid functional", "method": {"name": "a hybrid functional, starting from the crystal as relaxed in r²SCAN+rVV10", "program": "dft", "settings": {"hybrid": "B3LYP"}, "run_in": "B3LYP", "as_run": ["The DFT code calculated the crystal as relaxed in r²SCAN+rVV10, with no atom moved, in B3LYP, which has 20% exact exchange at every range, with parameters fitted to molecules."], "in_general": "Bands and any moments are made self-consistent in the hybrid from the ground state's magnetic order, with atoms held and without spin–orbit coupling. The less a crystal screens, the more exact exchange it needs. In our tests against 125 nonmagnetic solids' measured gaps, HSE06 was mostly nearer where PBE0 gave under 5 eV, which averaged 0.5 too wide. PBE0 was nearer above. Beyond 6.5 eV both fell short. The DFT code gives the levels and the moments, and our own scripts find the band edges among them.", "caveats": ["Spin–orbit coupling, which is left out, may narrow or close this gap. In our tests on 266 insulators with bismuth, pooled over methods from PBE and r²SCAN to hybrids and G₀W₀, it took 0.45 eV off the gap in the median, and up to 1.7."]}, "notes": ["The DFT code calculated the crystal as relaxed in r²SCAN+rVV10, with no atom moved, in B3LYP, which has 20% exact exchange at every range, with parameters fitted to molecules."], "structure": {"cell": {"a": 4.522, "c": 23.504}, "sites": [["Tl", "3a", 0, 0, 0], ["Bi", "3b", 0, 0, 0.5], ["Te", "6c", 0, 0, 0.242]], "relaxed_in": "r²SCAN+rVV10", "starting_structure": "a calculated one from the Materials Project"}, "values": {"band_gap_by_B3LYP_in_eV": 1.08}, "notes_on_the_results": {"notes": ["Band gap (B3LYP): 1.08 eV, direct, at Γ. Spin–orbit coupling, which is left out, may narrow or close this gap. In our tests on 266 insulators with bismuth, pooled over methods from PBE and r²SCAN to hybrids and G₀W₀, it took 0.45 eV off the gap in the median, and up to 1.7. r²SCAN+rVV10's own gap is 0.55 eV, and direct."]}, "run_times": {"this_calculation": ["B3LYP single point (4 atoms, 108 k-points): 10 s on 16 vCPUs (Intel Xeon).", "B3LYP single point with band energies (4 atoms, 108 k-points, bands at 2 k-points): 19 s on 16 vCPUs (Intel Xeon).", "Together these used 7.7 vCPU-minutes."]}}